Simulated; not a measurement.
{"material": "amorphous Ge₂In₂O₇ on GaN", "family": "amorphous insulators on GaN and silicon carbide", "design": {"channel": "GaN", "host": "In", "guest": "Ge", "share": 0.5, "nitrogen": 0}, "what": "one cell of amorphous Ge₂In₂O₇", "formula": "In20Ge20O70", "method": "Quenched from the melt with the learned potential PET-MAD, which also gave the vibrations, and relaxed with its cell in r²SCAN (our DFT code). The gap with vibrations is from one snapshot, so its difference from the gap at rest is noisy. A gap is at Γ. It passes over one filled level for every 20 anions, and up to as many empty ones that are spread over fewer than ten atoms. The optical permittivity is from r²SCAN in VASP.", "check_against_measurements": {"summary": "Barriers for holes were compared with 18 photoemission values from three groups, mostly of simple oxides on GaN. A change of insulator within one group's values was 0.63 eV off, against 1.03 eV for predicting no change, but among the metal oxides alone it was hardly better than predicting no change. Barriers for electrons failed the same check (1.6 eV off, no better than no change), and oxynitrides, the interface's own dipole and the other properties are unchecked.", "properties": {"barrier for holes": {"bar": "missed, with an error in a change of 0.63 eV, where 0.5 was allowed and predicting no change gives 1.03", "least_change_taken_as_resolved": "0.65 eV"}}, "failed": {"barrier for electrons": "an error in a change of 1.63 eV, against a bar of 0.50 and 1.60 for predicting no change"}}, "known_limit": "Against 12 measured cases on GaN and SiC, ten of this method's conduction edges were within about 0.8 eV, as often high as low. MgO's was about 3 eV too low, and that of an oxide of Al and Ti 1.5 eV too high. So a change in the barrier for electrons between insulators was no better than predicting none.", "caveats": ["By our own rule, a cell is partly crystallised if its cations' strongest Bragg peak is over half a perfect crystal's. Glassy ones have 0.15 to 0.4 of it, and some lie between.", "The hybrid's gaps of these glasses can miss those of real films by about 2 eV either way. Silica's is 9.9 eV against a measured 8.9 (Afanas'ev and Stesmans, 2000), and MgO's barriers on GaN are 2.3 eV for holes and 0.1 for electrons, against a measured 1.2 and 2.8 (Supardan and colleagues, 2019)."], "quench_ps": 14.7, "partly_crystallised": false, "density_g_cm3": 5.312, "optical_permittivity_zz": 3.515, "gap_ev": {"r2scan": 1.931, "hse06": 3.006, "dielectric_dependent_pbe0": 4.074, "dielectric_dependent_pbe0_with_vibrations": 3.936}, "cations": {"Ge": {"anions_around": 4.4, "median_bond_angstrom": 1.772}, "In": {"anions_around": 5.4, "median_bond_angstrom": 2.158}}, "largest_force_left_ev_angstrom": 0.056, "structure_from_learned_potential": {"lattice_angstrom": [[11.51, 0.0, 0.0], [0.0, 11.51, 0.0], [0.0, 0.0, 11.51]], "sites_fractional": [["O", 0.9774, 0.2781, 0.4962], ["Ge", 0.3818, 0.6744, 0.4178], ["O", 0.0107, 0.6488, 0.6354], ["O", 0.0992, 0.4926, 0.9707], ["Ge", 0.8028, 0.9262, 0.6579], ["O", 0.3606, 0.9964, 0.4256], ["Ge", 0.9316, 0.5413, 0.3215], ["O", 0.4448, 0.7811, 0.7129], ["O", 0.5137, 0.2626, 0.0111], ["In", 0.5917, 0.2501, 0.8484], ["O", 0.3249, 0.1898, 0.5634], ["In", 0.6122, 0.6992, 0.716], ["O", 0.9609, 0.3527, 0.019], ["In", 0.1348, 0.7506, 0.5701], ["O", 0.7885, 0.0688, 0.0438], ["O", 0.6655, 0.8569, 0.6357], ["O", 0.8075, 0.5267, 0.9695], ["In", 0.6465, 0.5943, 0.2902], ["Ge", 0.5054, 0.1892, 0.141], ["O", 0.1624, 0.2325, 0.3135], ["O", 0.8233, 0.0751, 0.5867], ["Ge", 0.1116, 0.1205, 0.2173], ["Ge", 0.6568, 0.7594, 0.0101], ["O", 0.139, 0.8482, 0.4204], ["In", 0.7929, 0.0581, 0.2221], ["O", 0.4673, 0.015, 0.7045], ["O", 0.4384, 0.0535, 0.1319], ["O", 0.4288, 0.8059, 0.1633], ["Ge", 0.7003, 0.17, 0.5324], ["In", 0.1759, 0.6332, 0.8984], ["O", 0.8038, 0.8797, 0.2722], ["O", 0.9291, 0.6987, 0.3309], ["In", 0.4015, 0.3964, 0.6111], ["O", 0.4815, 0.5632, 0.6536], ["O", 0.1187, 0.9478, 0.8847], ["In", 0.9507, 0.0949, 0.4521], ["O", 0.5853, 0.6754, 0.9035], ["In", 0.1413, 0.2558, 0.588], ["O", 0.4754, 0.7854, 0.4465], ["In", 0.7276, 0.3124, 0.2918], ["O", 0.9043, 0.8405, 0.7446], ["Ge", 0.4494, 0.9199, 0.0644], ["In", 0.4257, 0.1617, 0.4082], ["O", 0.9605, 0.5937, 0.1434], ["O", 0.8421, 0.2437, 0.1711], ["O", 0.4823, 0.5623, 0.379], ["O", 0.2021, 0.0013, 0.2018], ["In", 0.12, 0.1308, 0.862], ["In", 0.7647, 0.4573, 0.8156], ["O", 0.2114, 0.3909, 0.13], ["O", 0.7041, 0.7009, 0.4235], ["O", 0.7805, 0.1432, 0.3881], ["O", 0.7979, 0.4837, 0.2718], ["Ge", 0.1793, 0.3805, 0.2759], ["O", 0.2463, 0.9031, 0.6117], ["O", 0.3366, 0.9065, 0.9648], ["O", 0.9454, 0.1402, 0.9157], ["O", 0.7669, 0.2747, 0.9024], ["O", 0.287, 0.6753, 0.297], ["O", 0.5893, 0.8972, 0.0113], ["O", 0.989, 0.6542, 0.8821], ["O", 0.2995, 0.4357, 0.3499], ["O", 0.2272, 0.4066, 0.6177], ["Ge", 0.9214, 0.6887, 0.7485], ["O", 0.9839, 0.8889, 0.0758], ["O", 0.7891, 0.0127, 0.7895], ["Ge", 0.3345, 0.6859, 0.152], ["In", 0.8896, 0.951, 0.9303], ["Ge", 0.8744, 0.3829, 0.5383], ["O", 0.4159, 0.5666, 0.1039], ["O", 0.4147, 0.2587, 0.2506], ["O", 0.1878, 0.2922, 0.8933], ["O", 0.8979, 0.5158, 0.4752], ["O", 0.6863, 0.6929, 0.1443], ["O", 0.2223, 0.7294, 0.7503], ["Ge", 0.3582, 0.6529, 0.6993], ["In", 0.4807, 0.525, 0.9443], ["Ge", 0.3842, 0.14, 0.6948], ["In", 0.1626, 0.9029, 0.057], ["O", 0.8695, 0.3766, 0.6917], ["O", 0.6834, 0.2161, 0.6841], ["O", 0.4849, 0.3347, 0.4586], ["O", 0.7993, 0.7932, 0.9751], ["O", 0.2938, 0.6481, 0.5466], ["O", 0.7794, 0.6241, 0.7299], ["O", 0.0614, 0.4633, 0.3209], ["O", 0.2148, 0.7196, 0.0602], ["O", 0.2771, 0.0915, 0.7863], ["Ge", 0.9505, 0.5182, 0.0099], ["Ge", 0.218, 0.9662, 0.4734], ["Ge", 0.4496, 0.4094, 0.3264], ["In", 0.8822, 0.7591, 0.1442], ["O", 0.5812, 0.4222, 0.246], ["O", 0.5894, 0.4339, 0.84], ["O", 0.1251, 0.0856, 0.4913], ["O", 0.3401, 0.5692, 0.836], ["O", 0.5731, 0.091, 0.4956], ["O", 0.9785, 0.0705, 0.2756], ["Ge", 0.856, 0.2162, 0.0212], ["Ge", 0.1218, 0.3346, 0.019], ["O", 0.0353, 0.1679, 0.7038], ["O", 0.7349, 0.3262, 0.487], ["Ge", 0.8202, 0.7917, 0.3996], ["In", 0.497, 0.9181, 0.558], ["In", 0.8601, 0.1848, 0.751], ["In", 0.2882, 0.9087, 0.7886], ["O", 0.4469, 0.2703, 0.742], ["O", 0.8736, 0.8783, 0.5136], ["O", 0.1003, 0.1826, 0.0786], ["O", 0.6254, 0.1649, 0.2308]]}, "structure_after_r2scan": {"lattice_angstrom": [[11.642, -0.036, 0.009], [-0.036, 11.611, -0.171], [0.009, -0.171, 11.261]], "sites_fractional": [["O", 0.9792, 0.2804, 0.4941], ["Ge", 0.3816, 0.6717, 0.4174], ["O", 0.0113, 0.6529, 0.6341], ["O", 0.0975, 0.4932, 0.9655], ["Ge", 0.8023, 0.9266, 0.6583], ["O", 0.3613, 0.9948, 0.4303], ["Ge", 0.9311, 0.5426, 0.3167], ["O", 0.4433, 0.7857, 0.7169], ["O", 0.5048, 0.2311, 0.0037], ["In", 0.5953, 0.246, 0.8488], ["O", 0.3184, 0.1858, 0.5714], ["In", 0.612, 0.703, 0.706], ["O", 0.9626, 0.3532, 0.021], ["In", 0.1346, 0.7567, 0.5741], ["O", 0.7928, 0.0671, 0.0418], ["O", 0.664, 0.8612, 0.6341], ["O", 0.8094, 0.5254, 0.9695], ["In", 0.6441, 0.5917, 0.2892], ["Ge", 0.5067, 0.1787, 0.1437], ["O", 0.1599, 0.2417, 0.3132], ["O", 0.8233, 0.0728, 0.5833], ["Ge", 0.1116, 0.1267, 0.2156], ["Ge", 0.6561, 0.7592, 0.0115], ["O", 0.1434, 0.8454, 0.4182], ["In", 0.7955, 0.0562, 0.2217], ["O", 0.4662, 0.0197, 0.703], ["O", 0.4457, 0.0415, 0.16], ["O", 0.4274, 0.7992, 0.1702], ["Ge", 0.7025, 0.169, 0.5283], ["In", 0.1697, 0.6335, 0.8932], ["O", 0.8037, 0.879, 0.2752], ["O", 0.9263, 0.6988, 0.3333], ["In", 0.3997, 0.4004, 0.6216], ["O", 0.483, 0.5682, 0.6548], ["O", 0.1214, 0.9462, 0.8834], ["In", 0.9538, 0.0984, 0.4528], ["O", 0.5875, 0.6764, 0.8973], ["In", 0.1417, 0.2588, 0.588], ["O", 0.4753, 0.7823, 0.4483], ["In", 0.7283, 0.3158, 0.2879], ["O", 0.8972, 0.8393, 0.7512], ["Ge", 0.4493, 0.9142, 0.0766], ["In", 0.4216, 0.1614, 0.4133], ["O", 0.9595, 0.5932, 0.1446], ["O", 0.8486, 0.244, 0.1738], ["O", 0.4816, 0.5604, 0.3799], ["O", 0.2019, 0.0086, 0.204], ["In", 0.12, 0.1251, 0.8582], ["In", 0.7608, 0.4594, 0.8116], ["O", 0.2126, 0.3926, 0.1242], ["O", 0.7026, 0.7, 0.4267], ["O", 0.7837, 0.1431, 0.387], ["O", 0.7964, 0.4852, 0.2679], ["Ge", 0.1797, 0.3864, 0.2736], ["O", 0.2308, 0.9152, 0.6194], ["O", 0.3379, 0.906, 0.9742], ["O", 0.9475, 0.1396, 0.9132], ["O", 0.7682, 0.2735, 0.905], ["O", 0.2848, 0.6696, 0.2976], ["O", 0.5861, 0.8934, 0.0169], ["O", 0.9856, 0.655, 0.8823], ["O", 0.3017, 0.4364, 0.3482], ["O", 0.2273, 0.409, 0.6156], ["Ge", 0.9177, 0.6887, 0.7478], ["O", 0.9859, 0.8851, 0.0748], ["O", 0.7893, 0.0159, 0.7902], ["Ge", 0.3308, 0.6831, 0.1502], ["In", 0.8918, 0.9486, 0.9291], ["Ge", 0.8758, 0.3836, 0.5359], ["O", 0.4117, 0.5662, 0.0973], ["O", 0.4173, 0.2544, 0.253], ["O", 0.1756, 0.2933, 0.8774], ["O", 0.8977, 0.5147, 0.4736], ["O", 0.6837, 0.6907, 0.1447], ["O", 0.2241, 0.735, 0.7529], ["Ge", 0.358, 0.6583, 0.699], ["In", 0.4787, 0.5329, 0.9338], ["Ge", 0.3812, 0.1424, 0.7042], ["In", 0.1626, 0.9032, 0.0586], ["O", 0.8722, 0.3769, 0.6928], ["O", 0.6865, 0.2166, 0.6828], ["O", 0.4803, 0.3351, 0.4646], ["O", 0.7965, 0.7958, 0.9779], ["O", 0.2934, 0.6508, 0.5473], ["O", 0.7773, 0.6243, 0.726], ["O", 0.0631, 0.4704, 0.3167], ["O", 0.2129, 0.7202, 0.0595], ["O", 0.289, 0.0931, 0.8107], ["Ge", 0.9509, 0.5138, 0.0084], ["Ge", 0.2173, 0.967, 0.4723], ["Ge", 0.4497, 0.4061, 0.3289], ["In", 0.8838, 0.7584, 0.143], ["O", 0.58, 0.419, 0.2458], ["O", 0.5905, 0.4288, 0.8455], ["O", 0.1286, 0.0884, 0.4779], ["O", 0.3349, 0.5685, 0.8294], ["O", 0.5748, 0.0922, 0.4889], ["O", 0.9796, 0.0738, 0.2711], ["Ge", 0.8579, 0.2149, 0.0209], ["Ge", 0.1209, 0.3362, 0.0119], ["O", 0.0359, 0.1601, 0.6947], ["O", 0.7365, 0.3269, 0.4861], ["Ge", 0.8177, 0.7897, 0.4016], ["In", 0.5014, 0.9242, 0.5519], ["In", 0.863, 0.1853, 0.7488], ["In", 0.2972, 0.9108, 0.7926], ["O", 0.4493, 0.2723, 0.7443], ["O", 0.8757, 0.871, 0.5206], ["O", 0.1062, 0.1851, 0.0732], ["O", 0.6331, 0.1685, 0.2245]]}, "run_times": ["r²SCAN and HSE06 on the channel's crystal in our DFT code (4 atoms): 11 s on 16 vCPUs (Intel Xeon).", "melt, quench and vibrations of the glass with PET-MAD, 6 runs (110 atoms): 1,617 to 2,341 s each on 4 vCPUs (AMD EPYC).", "r²SCAN relaxation of the glass in our DFT code, 6 runs (110 atoms): 145 to 661 s each on 16 vCPUs (AMD EPYC).", "levels of the glass in our DFT code, once with HSE06 and twice with dielectric-dependent PBE0, 6 runs (110 atoms): 272 to 592 s each on 16 vCPUs (AMD EPYC, Intel Xeon).", "melt and quench of the insulator on the channel with PET-MAD, 10 runs (298 atoms): 800 to 2,537 s each on 16 vCPUs (AMD EPYC, Intel Xeon).", "r²SCAN relaxation of the stack in our DFT code, 10 runs (388 atoms): 312 to 782 s each on 16 vCPUs (AMD EPYC, Intel Xeon)."]}